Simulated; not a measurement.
{"formula": "RbLiHfS3", "space_group": "Cmcm", "property": "self-trapping of a carrier as a small polaron", "of": {"carrier": "electron"}, "method": {"name": "r²SCAN supercell at one k-point, searched from several distortions in PBEsol, with the carrier's self-interaction avoided by taking its energy from an orbital of the distorted, neutral cell and its forces from a run with a twentieth of it", "program": "VASP 6.6.1, with our DFT code for the permittivities", "known_error": "In 34 cases in oxides and halides, of which only three were free holes, it agreed with measurement on whether a carrier traps itself."}, "notes": ["A starting distortion around a single atom was calculated for Hf, and for no other element.", "Only a few of the crystal's bonds and sites were distorted, so a trap elsewhere isn't ruled out.", "The values leave out spin–orbit coupling.", "The remaining notes are on the crystal's structure and ground state.", "The gap in r²SCAN is typically 20 to 30% too narrow, by our tests."], "caution": "Some of these results are doubtful; see the notes after them.", "values": {"trapping_energy_eV": 0.0}, "structure": {"cell": {"a": 3.789, "b": 14.504, "c": 9.967}, "sites": [["Rb", "4c", 0, 0.2624, 0.25], ["Li", "4c", 0, 0.5432, 0.25], ["Hf", "4a", 0, 0, 0], ["S", "4c", 0, 0.9517, 0.25], ["S", "8f", 0, 0.3837, 0.5433]], "relaxed_in": "r²SCAN", "starting_structure": "a calculated one, made by putting other elements into a structure from the Materials Project or the Crystallography Open Database and relaxing it with the learned potential PET-OMat"}, "ground_state": {"method": "r²SCAN", "program": "our DFT code", "energy_above_hull_meV_per_atom": 6, "magnetic_order": "none"}, "notes_on_the_results": {"notes": ["The supercell has 60 atoms, and its images lie 10.0 Å apart. In that cell, at one mean-value k-point, away from Γ, VASP relaxed two starting distortions with PBEsol, in which none bound the electron, and then the likeliest of them with r²SCAN. In r²SCAN, at that k-point, the undistorted cell's lowest empty orbital is 90% on Hf and 8% on S, counting only what lies within spheres about the atoms, which would miss much of it if it is s-like.", "No self-trapped electron was found. From the likeliest starting structure it spread too far to count as localised in both functionals, even when the forces that it exerts on the atoms were artificially increased. So the trapping energy is given as 0. A large polaron, wider than the cell, isn't ruled out.", "Another form of this crystal is 2 meV per atom lower, so this one may be unstable to a distortion that this supercell can't hold."]}, "run_times": {"this_property": ["Our DFT code, r²SCAN single point (12 atoms, 48 k-points): 9 s on 4 vCPUs (AMD EPYC).", "Our DFT code, r²SCAN DFPT Γ-point phonons, permittivity and Born charges with their ground state (12 atoms, 81 k-points, 375-point k-mesh for the density and further k-points of its own for the field's response): 87 s on 16 vCPUs (AMD EPYC).", "pydefect, finite-size charge corrections, 2 runs: 2 to 3 s each on 4 vCPUs (Intel Xeon)."]}}